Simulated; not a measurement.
{"formula": "Sr2CaInO", "space_group": "P4/mmm", "property": "optical response and colour of a metal", "method": {"name": "r²SCAN+rVV10", "program": "dft", "known_error": "In our tests on 21 metals, its reflectance near 633 nm missed the measured one by 4 percentage points in the median, but by 19 to 28 in copper, TiN and AuAl₂, and in an earlier test by 38 in VN."}, "notes": ["The spectrum is that of independent particles, without local fields or spin–orbit coupling. The free electrons' damping isn't calculated, but taken as 0.1 eV. The transitions between bands are smeared by 0.1 eV, and their lifetimes, which would smooth peaks and dips, are left out.", "A reflectance is a flat surface's at normal incidence, and the colour is that of its mirror reflection in daylight. They and ε are means over polarisations. The film is free-standing and has that mean ε, and the sunlight is AM1.5G. The sphere is far smaller than the wavelength, and a value for a range is a mean over photon energy. The dip is the lowest clear local minimum from 390 to 750 nm, and its place is only rough.", "The lowest plasmon is taken as the first energy at which ε₁ rises through zero with an ε₂ under 2, or under 5 if that zero is sharp. The strongest peak of energy loss can lie far higher. Over 8 eV ε₁ often grazes zero, so the plasmon can be many eV wide, and another zero could have counted. Its energy hasn't been tested against measurement."], "values": {"unscreened_plasma_energy_of_free_electrons_eV": 3.1, "least_unscreened_plasma_energy_over_polarisations_eV": 2.57, "polarisation_of_plasmon_and_onset": "along c", "lowest_plasmon_eV": 8.14, "interband_onset_eV": null, "reflectance_percent": {"450 nm": 37, "550 nm": 35, "633 nm": 33, "650 nm": 32}, "permittivity_at_633_nm": {"ε1": 5.9, "ε2": 8.8}, "dip_in_reflectance": {"wavelength_nm": 700, "reflectance_percent": 32}, "interband_ε2": {"0.5 eV": 5.5, "0.75 eV": 3.3, "1 eV": 2.4, "1.25 eV": 3.8, "1.5 eV": 6.9, "2 eV": 8.8, "3 eV": 8.5, "5 eV": 3.4}, "colour_CIELAB": {"L*": 65, "a*": -2, "b*": -3, "C*": 3}, "sunlight_absorbed_by_an_opaque_piece_percent": 61, "daylight_through_a_10_nm_film_percent": 41, "width_of_hyperbolic_range_eV": 0.34, "absorption_of_a_small_sphere_in_water_um2_per_um3": {"400 to 700 nm": 18, "700 to 1350 nm": 10}, "mean_interband_ε2_from_800_to_2500_nm": 3.9}, "structure": {"cell": {"a": 5.282, "c": 4.681}, "sites": [["Sr", "2e", 0, 0.5, 0.5], ["Ca", "1a", 0, 0, 0], ["In", "1c", 0.5, 0.5, 0], ["O", "1b", 0, 0, 0.5]], "relaxed_in": "r²SCAN+rVV10", "starting_structure": "a calculated one from the Alexandria database"}, "ground_state": {"method": "r²SCAN+rVV10", "program": "dft", "energy_above_hull_meV_per_atom": 43, "magnetic_order": "none"}, "notes_on_the_results": {"notes": ["The free electrons' plasma energy is 3.10 eV (2.6 across c and 4.0 along c). The plasmon is given for light polarised along c, where the crystal conducts best. That polarisation's ε₁ first rises through zero at 1.61 eV, but with an ε₂ of 3.6 that is too damped to count as a plasmon. With such a loss a zero counts only if its width is under a fifth of its energy, and this one's width is 0.67 eV. The lowest zero that is sharp, or has little loss, is the plasmon at 8.14 eV. By axis, the lowest plasmons are: 6.51 eV (a zero at 0.82 eV is too damped) across c and none under 8 eV (a zero at 1.61 eV is too damped) along c.", "Up to 8 eV, the mean ε₂ of the transitions between bands has local peaks of 10 at 2.4 eV and 3.1 at 6.9 eV. For light polarised along c, the ε₂ of the transitions between bands is already over 1 at 0.3 eV, the lowest energy that is looked at, so no onset is given. A clear window, in which it stays under 1 just above the plasmon, is looked for only where the plasmon lies under 5 eV.", "At 633 nm, by axis, ε is 7.6 + 11i across c and 2.5 + 4.6i along c. Depending on the polarisation, it reflects 38% across c and 23% along c, a contrast of 15 points.", "Between 0.5 and 5 eV, a small sphere of it in water absorbs with its most prominent peak at 4.64 eV, where its cross-section for each volume is 101 μm² per μm³ and ε is −1.9 + 3.5i for the polarisation that absorbs most. The sphere's plasmon needs ε₁ near −3.5 and a small ε₂.", "From 0.93 eV to 1.27 eV the crystal is hyperbolic: ε₁ is negative for one polarisation and positive for another, and in both larger in size than ε₂. The loss matters least at 1.01 eV, where ε is 4.8 + 2.3i across c and −11 + 5.5i along c. Its lower end is set by the positive ε₁, and just beyond it ε is 2.6 + 2.6i across c. Its upper end is set by the negative ε₁, and just beyond it ε is −4.2 + 4.2i along c."]}, "run_times": {"this_property": ["r²SCAN+rVV10 single point with independent-particle optics (5 atoms, 432 k-points, 77 bands, k·p interpolation between the k-points): 34 s on 4 vCPUs (AMD EPYC)."]}}